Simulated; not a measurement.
{"material": "amorphous Ge₃₁S₃₆Te₃₃", "nominal_atomic_percent": {"Ge": 31.0, "S": 36.0, "Te": 33.0}, "how_its_cells_were_made": "A learned potential (a NEP) cooled 6 melts of about 100 atoms (starting temperature 1200 K) at 0.7 K/ps, under 0.3 GPa, and another, PET-MAD, annealed them. VASP, in r²SCAN+rVV10 without spin, then relaxed each glass's atoms and volume at 0 K. The melts were cooled under a load, which was chosen to bring six trial glasses near their measured densities. So fast a quench leaves more disorder than a real glass has, and the composition may really crystallise or unmix.", "cells": 6, "density": {"method": "The volume that VASP's r²SCAN+rVV10 gave after the learned potential's quench.", "known_error": "It was about 4% under the measured density in 32 chalcogenide glasses and films.", "g_per_cm3": 4.11}, "thermal_conductivity": {"method": "Calculated by the harmonic theory of Allen and Feldman, in r²SCAN+rVV10 without spin, by our plane-wave PAW DFT code. That relaxed each cell's atoms again at its volume, to 0.003 eV/Å, and found its force constants by perturbation theory, at 300 eV and Γ. They were interpolated to 4×4×4 wavevectors, with the long-ranged forces of the Born charges. Those forces are left out in cell 6, where the filled and empty levels at that k-point, which may be a defect's, lie within 0.5 eV, and the levels there are smeared by 0.05 eV. A mode's diffusivity sums its couplings to the others by the heat flux, and we gave that sum's delta function a Gaussian's standard deviation of 0.44 to 0.46 meV, which is four spacings of the lower half of the modes. The modes have Bose–Einstein statistics, and the structure is frozen at every temperature. Anharmonicity, the long free paths of sound waves, any electrons' heat and a film's interfaces are left out.", "known_error": "It usually reads low, and it failed its check on changes. For about 35 chalcogenide glasses and films at room temperature, it gave a median of about 0.75 of the measured value, and 0.6 to 1.15 for eight in ten. Most bulk selenides read about 0.7, as did Ge₂Sb₂Te₅, the best-measured film, while one laboratory's films and two Te-rich glasses mostly read high. It followed the changes among bulk Ge–Ga–Se glasses, but among like tellurides it did worse than assuming none. Other temperatures are unchecked, and many such glasses soften or crystallise below 600 K.", "numerical_tests": "In tests on about ten chalcogenide cells, another k-point moved the value at 300 K by up to 4%, and the recommended 500 eV by about 1% at most. Leaving out the Born charges' forces lowered it by 2 to 6%. VASP's force constants, with our own sum, gave 7% more in one cell. Twice the atoms moved GeSe₂'s by −1 ± 3%.", "at_300_k_w_per_m_k": 0.144, "its_standard_error_over_the_cells": 0.004, "by_cell_at_300_k_w_per_m_k": {"1": 0.135, "2": 0.143, "3": 0.138, "4": 0.149, "5": 0.161, "6": 0.14}, "thermal_diffusivity_at_300_k_mm2_per_s": 0.116, "by_temperature_w_per_m_k": {"100 K": 0.127, "150 K": 0.136, "200 K": 0.141, "250 K": 0.143, "300 K": 0.144, "400 K": 0.146, "500 K": 0.147, "600 K": 0.147}}, "minimum_thermal_conductivity": {"method": "Cahill and Pohl's formula, for comparison, with the speeds of sound from Voigt's averages of VASP's r²SCAN+rVV10 elastic constants. For those a learned potential proposed how the ions follow a strain.", "known_error": "It reads high. For about 35 chalcogenides, the value at 300 K was a median 1.3 times the measured one, and 1.1 to 2.1 for eight in ten. Such cells' Young's moduli average about 14% under the measured ones, so the speeds are probably a little low.", "longitudinal_and_transverse_speeds_km_per_s": [2.47, 1.36], "at_300_k_w_per_m_k": 0.29, "at_high_temperature_w_per_m_k": 0.29}, "thermodynamics": {"method": "Our harmonic sums over the same r²SCAN+rVV10 modes of our DFT code, at constant volume.", "known_error": "They weren't checked against measurements. They leave out anharmonicity, expansion, the glass transition and the configurational entropy.", "heat_capacity_j_per_g_k": {"100 K": 0.208, "150 K": 0.253, "200 K": 0.279, "250 K": 0.294, "300 K": 0.303, "400 K": 0.313, "500 K": 0.318, "600 K": 0.321}, "vibrational_entropy_at_300_k_j_per_k_and_mole_of_atoms": 38.2, "zero_point_energy_mev_per_atom": 32.0}, "vibrations": {"method": "Our sums over the same harmonic r²SCAN+rVV10 modes and Allen–Feldman diffusivities of our DFT code, with the cells pooled. A participation ratio is 1 where all atoms share a mode's energy equally.", "known_error": "They weren't checked against measurements. In four cells of various glasses, VASP's wavenumbers agreed within about 5 cm⁻¹ (root mean square). So small a cell describes the lowest band poorly, and overstates a localised mode's participation ratio.", "columns": ["per cent of the modes", "their mean diffusivity in mm²/s", "per cent of the conductivity at 300 K", "their mean participation ratio at Γ", "per cent of the infrared intensity at Γ, by the Born charges of cells 1, 2, 3, 4 and 5"], "by_wavenumber_per_cm": {"0 to 50": [14.2, 0.314, 41.5, 0.33, 2.0], "50 to 100": [23.2, 0.162, 34.9, 0.38, 5.3], "100 to 150": [16.4, 0.081, 12.0, 0.29, 8.1], "150 to 200": [13.4, 0.043, 5.1, 0.2, 7.8], "200 to 250": [8.0, 0.023, 1.6, 0.09, 7.5], "250 to 300": [1.9, 0.007, 0.1, 0.04, 4.7], "300 to 350": [7.8, 0.025, 1.5, 0.09, 25.9], "350 to 400": [11.0, 0.036, 2.9, 0.12, 30.7], "400 to 450": [4.0, 0.017, 0.5, 0.08, 7.9]}}, "dielectric_response": {"method": "Perturbation theory in r²SCAN+rVV10 by our DFT code, on one shifted k-point, with the ions' part from the harmonic modes at Γ. One soft mode can dominate that part in a cell, so these are medians over cells 1, 2, 3, 4 and 5.", "known_error": "These weren't checked against measurements, and defect levels in a quenched cell's gap can inflate them. In 99 chalcogenide cells the electronic constant was a median 6% above that of a method in VASP, and the static one 9%. In cells 1, 2, 3 and 5, the program warned that the k-points may be too few for this response.", "electronic_dielectric_constant": 8.82, "static_dielectric_constant": 15.9, "mean_born_charges_e": {"Ge": 2.43, "S": -1.66, "Te": -0.45}}, "run_times": ["r²SCAN+rVV10 relaxation, perturbation theory with a field and Allen–Feldman sums in our DFT code, 5 runs (100 atoms): 780 to 973 s each on 16 vCPUs (AMD EPYC).", "r²SCAN+rVV10 relaxation, perturbation theory and Allen–Feldman sums in our DFT code (100 atoms): 794 s on 16 vCPUs (AMD EPYC)."]}